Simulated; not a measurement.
{"material": "amorphous SiO₂/largely crystalline HfO₂ with an oxide layer of 75% Al and 25% V", "family": "dipole layers between amorphous silica and largely crystalline hafnia", "design": {"dopant": "V", "codopant": "Al", "share": 75}, "added_cations_1e14_per_cm2": {"Al": 5.44, "V": 1.81}, "method": "Learned potentials made this structure. NEP89 quenched the two films, and PET-MAD relaxed them, and then, with every mass set to 25 u, melted the middle of the stack at 5000 K, held it at 3200 K for 4.5 ps, cooled it to 1400 K in 9 ps and then to 100 K, and relaxed it. r²SCAN at 500 eV (PAW, Γ point, dipole correction) then relaxed it for up to 12 steps, towards 0.12 eV/Å. Atoms tagged 0 stayed where the potentials put them, and those tagged 2 moved as one body. The undoped stacks' and crystalline oxides' values were calculated beforehand in the DFT code, with the same PAW files. A threshold shift is the vacuum step of a blank, which is the same stack with a layer of HfO₂, less this stack's.", "check_against_measurements": "This method missed its check: for six elements, differences between mean shifts were 0.32 V off, where 0.25 was allowed and predicting no change gives 0.44. That supports a large change's direction, and not its size. The other quantities are unchecked. Measured with Al alone, in other stacks: +40 mV for each 10¹⁴/cm² (Suarez-Segovia et al., IEEE Electron Device Letters), and +0.12 V for 0.56 nm of its oxide (Zheng et al., IEEE Transactions on Electron Devices, 2022). No measured shift was compared for V.", "limits": "There is no silicon channel, gate metal or fixed charge, and the layer was put at the interface by hand. The potentials have no explicit long-range electrostatics. PET-MAD's energies favour large dipoles more than r²SCAN's do, so it probably exaggerates differences between layers. The slab's free faces can set its gap. The melt's height is fixed by an assumed volume for each oxide, which the added thickness mostly repeats.", "note": "This is one small glass. Its step scatters from glass to glass by 0.6 to 1.2 V, depending on the layer, so only the mean of many is a prediction. A state's shares are as the DFT code divides it among the atoms, and another division would give other shares.", "zero_of_the_shifts": "The blank only adds HfO₂ to HfO₂, which should shift nothing, yet its vacuum step lies 0.26 ± 0.05 V from that of the stack with no layer, for an unknown cause. So the zero of these shifts is unsure by about that much, and those from the blank were mostly more negative than the measured ones.", "threshold_shift_of_all_cells_V": {"mean": 0.284, "standard_error": 0.077, "cells": 127, "mean_from_the_stack_with_no_layer": 0.555}, "r2SCAN": {"vacuum_step_hafnia_less_silica_eV": -1.401, "slab_gap_eV": 2.122, "highest_filled_state_shares": {"O": 0.95, "Si": 0.0, "Hf": 0.05, "Al": 0.0, "V": 0.0}, "lowest_empty_state_shares": {"O": 0.28, "Si": 0.01, "Hf": 0.03, "Al": 0.0, "V": 0.68}, "threshold_shift_V": 0.172, "largest_force_left_eV_per_angstrom": 0.052, "dopants": {"Al": {"effective_coordination_number": 3.71, "oxygen_bond_angstrom": 1.746, "share_of_its_oxygens_on_Si": 0.53, "share_of_its_oxygens_on_Hf": 0.42}, "V": {"effective_coordination_number": 3.95, "oxygen_bond_angstrom": 1.701, "share_of_its_oxygens_on_Si": 0.38, "share_of_its_oxygens_on_Hf": 0.5}}, "Si_O_Si_bridges": 41, "oxygens_on_one_Si": 14, "O_O_bonds": 0}, "structure_from_the_learned_potentials": {"cell_angstrom": [10.5, 10.5, 29.0], "elements": "O Si O O Si Si O O O O O Si O Si O Si O O Si O O O O Si Si O Si O Si O Si O O O Si Si O O Si O O O Si O Si O Si Si Si O O O Si Si O O O Si O O O O O O O Si O O O O O O O O O Hf Hf O O O O O O O O Hf O O O O O O O Hf O O O O O O Hf Hf O O O O Hf O Hf Hf O O O Hf Hf O O O O Hf O O O Hf O Hf O O O Hf Hf Hf O Hf O Hf O Hf Hf Hf Hf O O Hf Al O O O O V Al O O Al O O Al O O O O O O Al Al V", "tags": "1000001100100110001011011011110010101011100100010011000011100010000010102122111222221221122212122111122111111221111212211121222222222211112211111111111111111111111111", "positions_angstrom": [[8.338, 9.532, 9.642], [5.124, 1.172, 6.247], [5.323, 3.706, 8.585], [8.865, 1.651, 5.95], [7.66, 2.62, 6.469], [10.136, 1.412, 6.92], [9.808, 8.394, 18.337], [4.043, 0.466, 10.212], [8.237, 4.099, 6.216], [4.528, 6.225, 8.591], [0.273, 0.468, 12.762], [8.641, 9.618, 8.077], [7.549, 8.554, 5.225], [5.147, 0.638, 13.918], [0.482, 3.724, 10.204], [0.167, 6.698, 8.611], [8.772, 8.165, 7.375], [3.753, 8.69, 9.052], [2.978, 10.058, 9.445], [9.89, 0.076, 7.798], [10.069, 7.228, 12.895], [4.894, 1.311, 12.498], [0.75, 8.021, 7.815], [9.348, 6.885, 11.49], [0.976, 0.668, 11.269], [2.434, 0.303, 8.11], [7.209, 8.801, 10.55], [8.042, 7.888, 11.554], [1.061, 3.391, 11.661], [3.341, 4.439, 9.998], [5.025, 7.752, 8.635], [9.002, 6.321, 5.406], [6.172, 1.844, 10.308], [10.246, 2.674, 7.948], [0.001, 1.762, 13.746], [6.013, 2.256, 8.782], [9.993, 2.926, 17.784], [3.163, 4.462, 7.187], [9.949, 2.616, 9.57], [1.849, 4.593, 12.313], [6.259, 9.889, 11.276], [3.552, 1.296, 5.866], [1.809, 5.321, 6.885], [3.987, 10.155, 14.4], [9.44, 5.14, 6.435], [1.423, 5.681, 8.438], [2.34, 0.419, 6.501], [7.464, 4.386, 14.465], [8.935, 7.883, 5.766], [7.305, 10.165, 7.352], [1.79, 9.935, 10.588], [10.159, 3.018, 12.612], [4.047, 4.688, 8.579], [1.264, 8.144, 6.266], [5.156, 1.198, 7.885], [0.493, 4.634, 6.165], [6.232, 7.867, 9.678], [5.35, 0.71, 11.081], [8.561, 2.947, 10.292], [9.471, 5.82, 7.912], [0.996, 1.225, 6.095], [10.416, 8.448, 5.362], [8.806, 5.396, 11.519], [2.024, 6.709, 6.019], [6.22, 2.295, 5.757], [6.49, 9.203, 6.304], [7.465, 2.416, 8.073], [5.609, 8.139, 7.159], [10.261, 7.114, 10.127], [2.268, 9.375, 5.978], [10.403, 1.158, 10.17], [5.518, 10.246, 5.569], [4.483, 5.019, 23.725], [8.413, 9.863, 16.262], [6.968, 10.268, 21.957], [8.442, 3.268, 23.344], [6.836, 6.57, 19.353], [0.68, 8.481, 20.244], [1.35, 2.378, 14.424], [1.718, 3.265, 21.958], [4.485, 8.517, 23.722], [6.965, 3.269, 21.962], [9.69, 3.277, 21.757], [4.486, 1.518, 23.722], [5.663, 6.067, 17.819], [5.853, 5.019, 22.252], [4.443, 10.27, 21.765], [8.383, 0.196, 18.816], [6.133, 5.362, 14.76], [1.718, 6.765, 21.961], [2.043, 1.513, 23.772], [9.738, 1.52, 23.71], [1.927, 0.075, 19.194], [0.604, 5.015, 22.244], [10.212, 7.444, 15.763], [7.297, 8.519, 23.773], [2.042, 5.013, 23.774], [7.46, 3.167, 19.158], [7.702, 7.739, 14.931], [5.796, 5.055, 20.186], [9.001, 1.361, 16.886], [0.607, 8.514, 22.241], [4.439, 6.77, 21.766], [6.635, 0.03, 13.961], [5.659, 1.343, 20.143], [0.14, 0.476, 17.487], [3.756, 0.413, 19.844], [1.901, 1.998, 11.586], [1.572, 1.936, 18.137], [0.608, 1.514, 22.241], [7.298, 1.517, 23.772], [6.357, 8.495, 19.901], [5.751, 9.066, 16.226], [6.724, 9.692, 18.298], [5.456, 3.212, 19.489], [2.043, 8.516, 23.772], [4.663, 10.078, 18.288], [6.967, 6.768, 21.962], [1.72, 10.266, 21.956], [3.669, 10.003, 16.367], [2.042, 3.618, 16.924], [7.378, 3.556, 13.107], [9.736, 5.02, 23.718], [9.373, 3.508, 19.622], [9.738, 8.516, 23.713], [8.444, 6.766, 23.345], [4.438, 3.273, 21.767], [9.69, 6.769, 21.756], [7.296, 5.018, 23.775], [3.188, 3.264, 23.351], [8.444, 10.266, 23.342], [5.855, 1.517, 22.25], [9.694, 10.269, 21.756], [3.19, 10.264, 23.348], [7.392, 3.336, 15.775], [5.928, 6.964, 16.161], [2.284, 8.716, 16.475], [10.491, 6.741, 19.475], [3.19, 6.764, 23.351], [5.856, 8.518, 22.25], [10.339, 10.153, 19.415], [8.659, 5.777, 19.213], [1.378, 5.285, 14.99], [1.679, 6.901, 16.24], [3.272, 5.122, 11.528], [6.751, 1.14, 17.104], [5.082, 1.843, 15.068], [3.669, 3.98, 14.701], [7.444, 7.806, 17.603], [6.002, 2.463, 16.359], [4.4, 5.496, 14.216], [4.0, 6.704, 15.48], [8.774, 5.246, 14.653], [7.163, 9.418, 15.11], [3.345, 2.283, 19.298], [4.33, 5.895, 12.563], [9.247, 6.879, 14.366], [0.161, 1.736, 19.98], [9.436, 1.577, 14.916], [2.742, 1.121, 16.759], [1.28, 6.383, 18.01], [0.384, 4.852, 20.123], [5.086, 3.309, 17.461], [8.539, 3.75, 11.814], [9.037, 8.282, 16.804], [2.076, 3.763, 15.26]]}, "structure_after_r2SCAN": {"cell_angstrom": [10.5, 10.5, 29.0], "elements": "O Si O O Si Si O O O O O Si O Si O Si O O Si O O O O Si Si O Si O Si O Si O O O Si Si O O Si O O O Si O Si O Si Si Si O O O Si Si O O O Si O O O O O O O Si O O O O O O O O O Hf Hf O O O O O O O O Hf O O O O O O O Hf O O O O O O Hf Hf O O O O Hf O Hf Hf O O O Hf Hf O O O O Hf O O O Hf O Hf O O O Hf Hf Hf O Hf O Hf O Hf Hf Hf Hf O O Hf Al O O O O V Al O O Al O O Al O O O O O O Al Al V", "tags": "1000001100100110001011011011110010101011100100010011000011100010000010102122111222221221122212122111122111111221111212211121222222222211112211111111111111111111111111", "positions_angstrom": [[8.372, 9.491, 9.644], [5.124, 1.172, 6.247], [5.323, 3.706, 8.585], [8.865, 1.651, 5.95], [7.66, 2.62, 6.469], [10.136, 1.412, 6.92], [10.44, 8.176, 18.394], [4.097, 0.42, 10.28], [8.237, 4.099, 6.216], [4.528, 6.225, 8.591], [0.445, 0.428, 12.784], [8.641, 9.618, 8.077], [7.549, 8.554, 5.225], [5.622, 0.507, 13.975], [0.583, 3.702, 10.227], [0.167, 6.698, 8.611], [8.772, 8.165, 7.375], [3.753, 8.69, 9.052], [3.018, 10.068, 9.447], [9.89, 0.076, 7.798], [10.251, 7.241, 12.849], [5.165, 1.198, 12.6], [0.75, 8.021, 7.815], [9.429, 6.855, 11.514], [1.067, 0.641, 11.266], [2.434, 0.303, 8.11], [7.263, 8.735, 10.55], [8.087, 7.805, 11.549], [1.234, 3.354, 11.651], [3.387, 4.458, 10.026], [5.025, 7.752, 8.635], [9.002, 6.321, 5.406], [6.192, 1.827, 10.304], [10.246, 2.674, 7.948], [0.285, 1.717, 13.799], [6.013, 2.256, 8.782], [10.656, 2.737, 17.872], [3.163, 4.462, 7.187], [10.033, 2.608, 9.586], [2.047, 4.517, 12.344], [6.346, 9.84, 11.283], [3.552, 1.296, 5.866], [1.809, 5.321, 6.885], [4.519, 9.99, 14.521], [9.44, 5.14, 6.435], [1.423, 5.681, 8.438], [2.34, 0.419, 6.501], [7.876, 4.268, 14.527], [8.935, 7.883, 5.766], [7.305, 10.165, 7.352], [1.833, 9.896, 10.572], [10.385, 2.962, 12.661], [4.047, 4.688, 8.579], [1.264, 8.144, 6.266], [5.156, 1.198, 7.885], [0.493, 4.634, 6.165], [6.242, 7.848, 9.674], [5.438, 0.66, 11.111], [8.655, 2.936, 10.32], [9.471, 5.82, 7.912], [0.996, 1.225, 6.095], [10.416, 8.448, 5.362], [8.952, 5.347, 11.631], [2.024, 6.709, 6.019], [6.22, 2.295, 5.757], [6.49, 9.203, 6.304], [7.465, 2.416, 8.073], [5.609, 8.139, 7.159], [10.274, 7.095, 10.122], [2.268, 9.375, 5.978], [10.484, 1.15, 10.185], [5.518, 10.246, 5.569], [5.28, 4.77, 23.752], [8.98, 9.694, 16.305], [7.765, 10.019, 21.984], [9.24, 3.02, 23.371], [7.491, 6.352, 19.347], [1.409, 8.239, 20.263], [1.698, 2.278, 14.398], [2.515, 3.016, 21.986], [5.282, 8.268, 23.749], [7.762, 3.021, 21.989], [10.487, 3.028, 21.784], [5.283, 1.269, 23.749], [6.29, 5.883, 17.83], [6.65, 4.77, 22.279], [5.24, 10.022, 21.792], [9.033, -0.02, 18.859], [6.563, 5.265, 14.767], [2.515, 6.516, 21.988], [2.84, 1.264, 23.799], [10.535, 1.272, 23.738], [2.595, -0.183, 19.184], [1.401, 4.767, 22.271], [10.704, 7.277, 15.759], [8.094, 8.271, 23.8], [2.839, 4.764, 23.801], [8.156, 2.886, 19.142], [8.134, 7.594, 14.943], [6.56, 4.792, 20.209], [9.577, 1.19, 17.054], [1.404, 8.266, 22.268], [5.236, 6.522, 21.793], [7.112, -0.104, 13.991], [6.358, 1.066, 20.16], [0.763, 0.304, 17.526], [4.384, 0.167, 19.944], [2.042, 1.948, 11.523], [2.231, 1.748, 18.186], [1.405, 1.266, 22.268], [8.095, 1.269, 23.799], [7.042, 8.259, 19.968], [6.305, 8.92, 16.303], [7.332, 9.508, 18.374], [6.144, 2.949, 19.546], [2.84, 8.268, 23.799], [5.257, 9.819, 18.39], [7.764, 6.519, 21.989], [2.517, 10.017, 21.982], [4.221, 9.78, 16.476], [2.564, 3.405, 16.903], [7.685, 3.398, 13.209], [10.533, 4.772, 23.745], [10.053, 3.31, 19.685], [10.535, 8.268, 23.74], [9.241, 6.518, 23.372], [5.235, 3.025, 21.794], [10.487, 6.52, 21.783], [8.093, 4.769, 23.802], [3.985, 3.015, 23.378], [9.241, 10.018, 23.369], [6.652, 1.269, 22.277], [10.49, 10.02, 21.783], [3.987, 10.016, 23.375], [7.834, 3.304, 15.89], [6.446, 6.834, 16.188], [2.732, 8.602, 16.524], [11.165, 6.514, 19.51], [3.987, 6.516, 23.378], [6.653, 8.27, 22.277], [11.04, 9.918, 19.442], [9.322, 5.543, 19.278], [1.846, 5.14, 15.02], [2.221, 6.767, 16.242], [3.492, 5.035, 11.602], [7.306, 0.953, 17.155], [5.642, 1.746, 15.102], [4.113, 3.819, 14.672], [8.055, 7.634, 17.641], [6.54, 2.292, 16.434], [4.827, 5.366, 14.258], [4.46, 6.559, 15.558], [9.211, 5.109, 14.65], [7.695, 9.302, 15.152], [3.992, 2.031, 19.405], [4.606, 5.756, 12.614], [9.665, 6.757, 14.391], [0.877, 1.501, 20.02], [9.814, 1.508, 15.044], [3.42, 0.967, 16.825], [1.912, 6.185, 18.002], [1.109, 4.628, 20.141], [5.629, 3.105, 17.57], [8.746, 3.683, 11.866], [9.635, 8.14, 16.876], [2.522, 3.606, 15.246]]}, "run_times": ["melt and quench of 2 cells with the learned potential PET-MAD, 64 runs (166 atoms): 2,394 to 5,449 s each on 4 vCPUs (AMD EPYC, Intel Xeon).", "r²SCAN relaxation, 128 runs (166 atoms): 111 to 646 s each on 16 vCPUs (AMD EPYC, Intel Xeon).", "HSE06 single point, 4 runs (166 atoms): 408 to 1,117 s each on 16 vCPUs (AMD EPYC, Intel Xeon)."]}